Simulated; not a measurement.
{"formula": "Mg2ZnN2", "space_group": "I4/mmm", "property": "Seebeck coefficient against doping and temperature", "of": {"carriers": "electrons"}, "method": {"name": "Boltzmann equation at a constant relaxation time, on HSE06's bands with spin–orbit coupling, as our own script fitted them to its levels and r²SCAN's", "program": "The DFT code and BoltzTraP2 26.3.1", "known_error": "In our tests on 16 doped crystals with gaps under 1 eV in r²SCAN, it missed 66 measured coefficients by 20 μV/K in the median, and nine in ten by under 70."}, "notes": ["BoltzTraP2 interpolated the bands from 478 k-points that symmetry leaves distinct, and misses further points near the edges by about 1 meV.", "Each mass is that of one parabolic band with as many electrons and the same conductivity or Seebeck coefficient.", "The values without an axis are for grains of all orientations side by side.", "While one sign of carrier conducts, the coefficient depends on how the relaxation time changes with energy, and not on its length. The second set of values has scattering in proportion to the density of states, which in doped crystals missed measurements by more, nearly always falling short, and sometimes had the wrong sign.", "The highest power factor is sought among the dopings of 10¹⁷ to 10²¹ per cm³ that give the coefficient the carriers' own sign, and leave the Fermi level within 0.5 eV of the gap.", "Doping only moves the Fermi level in the static crystal's bands, which is crude at 10²¹ per cm³. Phonon drag and polarons are left out, and whether the crystal can be so doped or so heated isn't calculated."], "structure": {"cell": {"a": 3.128, "c": 12.132}, "sites": [["Mg", "4e", 0, 0, 0.3277], ["Zn", "2a", 0, 0, 0], ["N", "4e", 0, 0, 0.1504]], "relaxed_in": "r²SCAN", "starting_structure": "a calculated one, made by putting other elements into a structure from the Materials Project or the Crystallography Open Database and relaxing it with the learned potential PET-OMat"}, "values": {"net_doping_per_cm3": [1e+18, 1e+19, 1e+20, 1e+21], "seebeck_coefficient_microvolt_per_K": {"300 K": [-508, -312, -135, -37], "600 K": [-601, -404, -214, -74], "900 K": [-650, -460, -266, -106]}, "seebeck_coefficient_with_scattering_by_density_of_states_microvolt_per_K": {"300 K": [-454, -261, -95, -8], "600 K": [-545, -348, -161, -31], "900 K": [-595, -399, -207, -57]}, "seebeck_coefficient_by_axis_microvolt_per_K": {"a": {"300 K": [-509, -313, -137, -42], "600 K": [-606, -408, -219, -81], "900 K": [-656, -467, -274, -114]}, "c": {"300 K": [-505, -309, -132, -27], "600 K": [-593, -395, -204, -55], "900 K": [-637, -444, -250, -82]}}, "conductivity_over_relaxation_time_1e18_per_ohm_m_s": {"300 K": [0.066, 0.65, 6.3, 51], "600 K": [0.061, 0.61, 6.0, 49], "900 K": [0.057, 0.57, 5.6, 47]}, "conductivity_over_relaxation_time_by_axis_1e18_per_ohm_m_s": {"a": {"300 K": [0.063, 0.63, 6.2, 54], "600 K": [0.06, 0.6, 5.9, 53], "900 K": [0.058, 0.57, 5.7, 52]}, "c": {"300 K": [0.07, 0.7, 6.7, 46], "600 K": [0.063, 0.63, 6.1, 42], "900 K": [0.056, 0.55, 5.3, 39]}}, "undoped_seebeck_coefficient_microvolt_per_K": {"900 K": -238}, "undoped_seebeck_coefficient_with_scattering_by_density_of_states_microvolt_per_K": {"900 K": -664}, "undoped_seebeck_coefficient_by_axis_microvolt_per_K": {"a": {"900 K": -165}, "c": {"900 K": -424}}, "undoped_conductivity_over_relaxation_time_1e18_per_ohm_m_s": {"900 K": 0.0075}, "undoped_conductivity_over_relaxation_time_by_axis_1e18_per_ohm_m_s": {"a": {"900 K": 0.008}, "c": {"900 K": 0.0063}}, "undoped_carriers_of_each_sign_per_cm3": {"900 K": 8.7e+16}, "fermi_level_above_the_conduction_band_bottom_eV": {"300 K": [-0.09, -0.03, 0.06, 0.28], "600 K": [-0.23, -0.11, 0.02, 0.27], "900 K": [-0.4, -0.22, -0.03, 0.25]}, "conductivity_mass_in_electron_masses": {"300 K": [0.43, 0.43, 0.44, 0.55], "600 K": [0.46, 0.46, 0.47, 0.57], "900 K": [0.5, 0.5, 0.51, 0.59]}, "seebeck_mass_in_electron_masses": {"300 K": [1.1, 1.1, 1.1, 1.3], "600 K": [1.2, 1.2, 1.2, 1.3], "900 K": [1.2, 1.2, 1.2, 1.3]}, "highest_power_factor_over_relaxation_time_1e10_W_per_m_K2_s": {"300 K": 12, "600 K": 32, "900 K": 56}, "doping_at_that_power_factor_per_cm3": {"300 K": 1e+20, "600 K": 3e+20, "900 K": 6e+20}, "seebeck_coefficient_at_that_power_factor_microvolt_per_K": {"300 K": -133, "600 K": -135, "900 K": -139}, "gap_of_these_bands_eV": 1.33}, "ground_state": {"method": "r²SCAN", "program": "dft", "energy_above_hull_meV_per_atom": 62, "magnetic_order": "none"}, "notes_on_the_results": {"notes": ["The bands are r²SCAN's, corrected by a fit to HSE06's own levels at 68 k-points. Near the edges the fit misses a point that is left out of it by about 1 meV, on average.", "The bands have a gap of 1.33 eV, against a gap of 0.74 eV in r²SCAN with spin–orbit coupling.", "Within 0.3 eV of their bottom, the conduction bands have minima at a point near k = (0.44, 0, 0.99) (4 valleys). Here k is in the reciprocal axes of the conventional cell. Valleys with a barrier of under 15 meV between them count as one.", "The undoped values hang on the gap, and the coefficient above all on the assumption that electrons and holes have the same relaxation time. At 900 K they hold only for a perfect crystal, since a real one's defects can outnumber so few carriers. At 300 and 600 K the gap is too wide for the sums to give them.", "The remaining notes are on the crystal's structure and ground state.", "The crystal lies 62 meV per atom above another structure of this formula, one from our own calculations in space group I4/mmm too but with its atoms arranged differently.", "At its size, the gap in r²SCAN is typically 20 to 40% too narrow, by our tests, and can be under half the real one."]}, "run_times": {"this_property": ["r²SCAN+SOC single point with band energies, 3 runs (5 atoms, 400 k-points): from 11 s (bands at 8 k-points) to 16 s (bands at 72 k-points) on 4 vCPUs (AMD EPYC), summing to 40 s.", "r²SCAN+SOC single point with band energies, 2 runs (5 atoms, 400 k-points): 10 s (bands at 193 k-points) and 13 s (bands at 250 k-points) on 16 vCPUs (AMD EPYC).", "Gaussian-process model of a hybrid's correction to the bands, 3 runs: 1 to 2 s each on 4 vCPUs (Intel Xeon), summing to 4 s.", "HSE06+SOC single point with band energies, 2 runs (5 atoms, 147 k-points, light settings): 25 s (bands at 20 k-points) and 40 s (bands at 28 k-points) on 16 vCPUs (AMD EPYC).", "BoltzTraP2, band interpolation and Boltzmann transport (5 atoms, 5 bands, 478 irreducible k-points): 9 s on 4 vCPUs (Intel Xeon).", "BoltzTraP2, band interpolation and search for valleys (5 atoms, 5 bands, 478 irreducible k-points): 6 s on 4 vCPUs (Intel Xeon).", "Together these used 27 vCPU-minutes."]}}